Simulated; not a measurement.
{"formula": "Li11TiP5", "space_group": "Cm", "property": "band gap", "method": {"name": "HSE06, without phonons or spin–orbit coupling, but for the values that name the coupling", "program": "dft", "known_error": "In our tests on 150 semiconductors to which it gave 1 to 4 eV, HSE06 missed the measured gap by 0.3 eV on average, and was up to about 1 eV too narrow in ionic ones."}, "notes": ["HSE06's band edges were sought on its k-mesh, at points where the ground state's bands lie at or near their edges, and where its own levels pointed to a narrower gap. So a place that symmetry doesn't fix is usually taken from those bands, and is only rough.", "Coordinates of k are in the reciprocal axes of the conventional cell."], "caution": "The crystal's structure or ground state is in some doubt; see the notes after the results.", "structure": {"cell": {"a": 13.988, "b": 4.126, "c": 10.346, "beta": 119.06}, "sites": [["Li", "2a", 0, 0, 0], ["Li", "2a", -0.0893, 0, 0.7033], ["Li", "2a", -0.0008, 0, 0.4964], ["Li", "2a", 0.1759, 0, 0.2843], ["Li", "2a", 0.2196, 0, 0.5909], ["Li", "2a", 0.1721, 0, 0.7935], ["Li", "2a", 0.3975, 0, 0.5388], ["Li", "2a", 0.395, 0, 0.0768], ["Li", "2a", 0.574, 0, 0.3827], ["Li", "2a", 0.5832, 0, 0.8774], ["Li", "2a", 0.7909, 0, 0.8238], ["Ti", "2a", 0.7953, 0, 0.1964], ["P", "2a", 0.2041, 0, 0.0605], ["P", "2a", 0.3933, 0, 0.8317], ["P", "2a", 0.5983, 0, 0.641], ["P", "2a", 0.7862, 0, 0.4192], ["P", "2a", 0.974, 0, 0.2347]], "relaxed_in": "r²SCAN", "starting_structure": "a calculated one from the Materials Project"}, "values": {"band_gap_eV": 1.25, "gap_type": "indirect", "valence_top_at": "zone-boundary point k = (1, 0, −0.5)", "conduction_bottom_at": "near k = (0.5, 0.38, 0.04)", "least_direct_gap_eV": 1.57, "least_direct_gap_at": "zone-boundary point k = (1, 0, −0.5)", "band_gap_with_spin_orbit_eV": 1.24}, "ground_state": {"method": "r²SCAN", "program": "dft", "energy_above_hull_meV_per_atom": 19, "band_gap_eV": 0.79, "magnetic_order": "none"}, "notes_on_the_results": {"notes": ["The gap with spin–orbit coupling is HSE06's, less the 0.01 eV that the coupling takes from the gap in r²SCAN on this structure.", "The remaining notes are on the crystal's structure and ground state.", "The crystal's relaxation moved far from the starting structure."]}, "run_times": {"this_property": ["HSE06 single point with band energies (17 atoms, 81 k-points, bands at 8 k-points): 28 s on 16 vCPUs (AMD EPYC).", "r²SCAN+SOC single point with band energies (17 atoms, 81 k-points, with a search for the band edges over many further k-points): 45 s on 16 vCPUs (Intel Xeon).", "Together these used 19 vCPU-minutes.", "Of these, the runs added for a study of the band edges with spin–orbit coupling (methods run: r²SCAN+SOC) used 12 vCPU-minutes.", "A calculation may also rest on runs that weren't added for it."]}}